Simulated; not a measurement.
{"formula": "Sr4As2O", "space_group": "I4/mmm", "property": "point defect", "of": {"defect": "interstitial Sr"}, "method": {"name": "HSE06 supercell at one k-point, with the atoms held where r²SCAN+rVV10 left them after a search in PBEsol, and corrected for its size", "program": "VASP 6.6.1, with our DFT code for the band gap and the permittivities, and pydefect 0.10.1 for the correction"}, "notes": ["Charges from +2 to 0 were calculated, in a supercell of 56 atoms whose images lie 9.7 Å apart. There, at one mean-value k-point, away from Γ, VASP relaxed seven defect structures with PBEsol, and then, with r²SCAN+rVV10, the best at each charge that the defect held. A relaxation stops, often at its first step in the second functional, once it is predicted to gain under 4 meV more in the first or 8 meV in the second, and that gain is counted. One that runs out of steps may have up to 50 meV left. The size correction (after Kumagai and Oba) uses a static permittivity of 25 to 44 by axis.", "Only its likeliest places were calculated, so a lower one may have been missed. Only the nearest neighbours are listed, so longer bonds may be left out.", "A shallow level's depth isn't the hybrid's own, since the model takes its mass and permittivity from the study in r²SCAN.", "The remaining notes are on the crystal's structure and ground state.", "The gap in r²SCAN+rVV10 is typically 20 to 30% too narrow, by our tests."], "caution": "Some of these results are doubtful; see the notes after them.", "values": {"host_band_gap_eV": 1.83, "stable_charges": [2, 1, 0], "further_charges_may_be_stable": true, "transition_levels": [{"charges": "+2/+1", "above_valence_band_eV": 1.81, "below_conduction_band_eV": 0.02, "kind": "shallow donor"}, {"charges": "+1/0", "above_valence_band_eV": 1.83, "below_conduction_band_eV": 0.0, "kind": "shallow donor"}]}, "structure": {"cell": {"a": 4.827, "c": 16.284}, "sites": [["Sr", "4c", 0, 0.5, 0], ["Sr", "4e", 0, 0, 0.1731], ["As", "4e", 0, 0, 0.364], ["O", "2a", 0, 0, 0]], "relaxed_in": "r²SCAN+rVV10", "starting_structure": "a calculated one from the Materials Project"}, "ground_state": {"method": "r²SCAN+rVV10", "program": "our DFT code", "energy_above_hull_meV_per_atom": 0, "magnetic_order": "none"}, "notes_on_the_results": {"notes": ["VASP then ran HSE06 on three of the defect's structures and on the perfect cell, with the atoms held. Those are the states that were stable in r²SCAN or might become so, and the hybrid hasn't tested any other charge. The valence-band top is the perfect cell's highest level, moved by r²SCAN's step from its k-point to the true top, and the gap of 1.8 eV is HSE06's by our DFT code.", "As the Fermi level rises through the gap, the defect's charge goes from +2 to +1, then 0. (+2/+1) is shallow: no deeper state of its electron was found, and a hydrogen-like model with a calculated band mass of 0.3 free-electron masses binds it by roughly 0.018 eV. (+1/0) is shallow: no deeper state of its electron was found, and a hydrogen-like model with a calculated band mass of 0.3 free-electron masses binds it by under 0.01 eV. No negative state was found to be stable in the gap.", "Counting from the valence-band top, the study from r²SCAN+rVV10's energies, in the same gap, has (+2/+1) shallow, about 0.018 eV from the conduction-band bottom by a hydrogen-like model; (+1/0) shallow, under 0.01 eV from the conduction-band bottom by a hydrogen-like model.", "At a charge of +2, it has 4 As at 3.01 Å and 4 Sr at 3.23 Å.", "No run was made at a negative charge, since the search stops where PBEsol shows no level of the defect's own for more electrons, so such a state isn't ruled out."], "on_the_method": {"known_error": "This sort of defect wasn't checked systematically, but donors' levels deeper than 0.1 eV were 0.3 eV from measured ones on average, and anion vacancies' 0.5 eV."}}, "run_times": {"this_property": ["Our DFT code, r²SCAN single point, 2 runs (7 atoms): 6 s (75 k-points) and 7 s (243 k-points) on 4 vCPUs (AMD EPYC).", "Our DFT code, r²SCAN single point with band energies, 2 runs (7 atoms, 75 k-points): 6 s (bands at 6 k-points) and 13 s (bands at 39 k-points) on 4 vCPUs (AMD EPYC).", "Our DFT code, HSE06 single point with band energies (7 atoms, 75 k-points, bands at 1 k-point): 24 s on 16 vCPUs (AMD EPYC).", "Our DFT code, r²SCAN single point with band energies (7 atoms, 147 k-points, bands at 4 k-points): 8 s on 4 vCPUs (AMD EPYC).", "Our DFT code, r²SCAN DFPT Γ-point phonons, permittivity and Born charges with their ground state (7 atoms, 72 k-points, further k-points of its own for the field's response): 18 s on 16 vCPUs (AMD EPYC).", "Our DFT code, r²SCAN DFPT Γ-point phonons with their ground state (7 atoms, 392 k-points): 32 s on 16 vCPUs (AMD EPYC).", "pydefect, finite-size charge corrections, 10 runs: 2 to 4 s each on 4 vCPUs (AMD EPYC), summing to 25 s.", "Its runs, timed or not, include those on the perfect crystal, and the semilocal search for the defect's structures."]}}